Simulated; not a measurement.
{"formula": "TlMnSnBr5", "space_group": "C2/c", "property": "band gap", "method": {"name": "HSE06, without phonons or spin–orbit coupling, but for the values that name the coupling", "program": "dft", "known_error": "In our tests on 44 magnetic insulators of 3d metals, HSE06 missed the measured gap, mostly an edge of absorption, by 0.7 eV on average, and was usually too wide."}, "notes": ["Excitations within a partly filled d shell can absorb light far below this gap.", "That is with the moments along c, and is only an estimate, since a magnet's band edges may be other states in the two methods.", "Coordinates of k are in the reciprocal axes of the conventional cell.", "The remaining notes are on the crystal's structure and ground state.", "r²SCAN+U+rVV10 can choose the wrong magnetic order, or give one to a crystal that really has none."], "values": {"band_gap_eV": 3.29, "gap_type": "indirect", "valence_top_at": "zone-boundary point k = (0, 1, 0)", "conduction_bottom_at": "zone-boundary point k = (0.5, 0.5, −0.5)", "least_direct_gap_eV": 3.44, "least_direct_gap_at": "zone-boundary point k = (0.5, 0.5, 0)", "band_gap_with_spin_orbit_eV": 3.14, "sizes_of_the_largest_moments_within_atomic_spheres_μB": {"Mn": 4.43}}, "structure": {"cell": {"a": 9.339, "b": 12.698, "c": 10.143, "beta": 112.72}, "sites": [["Tl", "4e", 0, 0.3565, 0.25], ["Mn", "4e", 0, 0.6808, 0.25], ["Sn", "4a", 0, 0, 0], ["Br", "4e", 0, 0.1045, 0.25], ["Br", "8f", 0.133, 0.2099, 0.6253], ["Br", "8f", 0.1751, 0.4304, 0.9567]], "relaxed_in": "r²SCAN+U+rVV10 (U = 1.7 eV on Mn)", "starting_structure": "a calculated one from the Alexandria database"}, "ground_state": {"method": "r²SCAN+U+rVV10", "program": "dft", "energy_above_hull_meV_per_atom": 88, "band_gap_eV": 2.8, "band_gap_with_spin_orbit_eV": 2.64, "magnetic_order": "antiferromagnetic"}, "notes_on_the_results": {"notes": ["The gap with spin–orbit coupling is HSE06's, less the 0.15 eV that the coupling takes from the gap in r²SCAN+U+rVV10 on this structure."]}, "run_times": {"this_property": ["HSE06 single point with band energies (16 atoms, 18 k-points, bands at 4 k-points, spin-polarised): 96 s on 16 vCPUs (Intel Xeon).", "PBEsol+U single point (16 atoms, 9 k-points, spin-polarised): 22 s on 4 vCPUs (Intel Xeon).", "HSE06 single point (16 atoms, 18 k-points, spin-polarised): 60 s on 16 vCPUs (Intel Xeon).", "Together these used 43 vCPU-minutes."]}}